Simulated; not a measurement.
{"formula": "Pd2AuZn9", "space_group": "P4/mmm", "property": "Bader charges", "method": {"name": "r²SCAN, with Bader's analysis of the density", "program": "our DFT code", "known_error": "In our tests on over 100 crystals, our DFT code's and VASP's mean charges of an element differed by 0.01 e in the median, and by about 0.3 e at most, in perchlorates, where our DFT code's match a calculation with all the electrons."}, "notes": ["Sites are numbered by element in the order of the structure's list, and are given only where an element's atoms differ by 0.05 e or more.", "A Bader charge is not an oxidation state: in a salt it's usually smaller, and in an alloy it also counts how the atoms share the space.", "Our own script averages the atoms' charges, and gives any maximum of the density on a bond between two like atoms of a non-metal or metalloid to those atoms.", "Electrons between the atoms, as in an electride, count as an atom's unless the density has a maximum there.", "The values leave out spin–orbit coupling."], "values": {"mean_charges_e": {"Pd": -0.64, "Au": -0.89, "Zn": 0.24}, "charges_of_unlike_sites_e": {"Zn1": 0.28, "Zn2": 0.23, "Zn3": 0.2, "Zn4": 0.25}, "mean_basin_volumes_Å3": {"Pd": 17.6, "Au": 20.6, "Zn": 12.7}}, "structure": {"cell": {"a": 3.876, "c": 11.324}, "sites": [["Pd", "2g", 0, 0, 0.3378], ["Au", "1a", 0, 0, 0], ["Zn", "1c", 0.5, 0.5, 0], ["Zn", "2e", 0, 0.5, 0.5], ["Zn", "2h", 0.5, 0.5, 0.335], ["Zn", "4i", 0, 0.5, 0.1726]], "relaxed_in": "r²SCAN", "starting_structure": "a calculated one from the Alexandria database"}, "ground_state": {"method": "r²SCAN", "program": "our DFT code", "energy_above_hull_meV_per_atom": 28, "magnetic_order": "none"}, "run_times": {"this_property": ["Our DFT code, r²SCAN single point with Bader charges (12 atoms, 486 k-points): 36 s on 4 vCPUs (AMD EPYC)."]}}